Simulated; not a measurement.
{"formula": "LaMnRuSi2", "space_group": "I-4m2", "property": "Mössbauer parameters", "of": {"nucleus": "99Ru"}, "method": {"name": "r²SCAN", "program": "dft", "known_error": "In our tests its isomer shifts missed 11 measured ones by 0.06 mm/s on average, of a range of 1.9."}, "notes": ["The parameters are for atoms at rest. Velocities are for the γ ray of 89.4 keV. The coupling is eQVzz, for the excited level's tabulated quadrupole moment Q of +231 mb (Stone, IAEA, INDC(NDS)-0833, 2021).", "The hyperfine field rests on the calculated magnetic order, leaves out its orbital and dipolar parts, which can be as large, and isn't given as a value. In our tests on two oxides, with parallel spins, it was 0.9 and 2.9 times the measured one.", "The isomer shift is against Ru metal, from the density at the nucleus by a straight line that is fitted to the measured shifts of 11 sites. Four of those are complex ions, which we calculated in salts of our own choice. We haven't compared this nucleus's calculated couplings with measured ones.", "The gradients are those of the magnetic state, whose order, uneven filling of the orbitals or slight distortion can give a site a gradient or an asymmetry that the structure's symmetry forbids.", "The remaining notes are on the crystal's structure and ground state.", "r²SCAN can give a metal moments that are too large, or that the real one lacks, and can choose the wrong order."], "values": {"sites": {"Ru": {"isomer_shift_mm_per_s": -0.28, "quadrupole_coupling_mm_per_s": -0.08, "Vzz_1e21_V_per_m2": -0.99, "asymmetry": 0, "Vzz_axis": "along c", "contact_hyperfine_field_T": null}}}, "structure": {"cell": {"a": 4.096, "c": 10.58}, "sites": [["La", "2a", 0, 0, 0], ["Mn", "2c", 0, 0.5, 0.25], ["Ru", "2d", 0, 0.5, 0.75], ["Si", "4e", 0, 0, 0.3732]], "relaxed_in": "r²SCAN", "starting_structure": "a calculated one from the Open Quantum Materials Database"}, "ground_state": {"method": "r²SCAN", "program": "dft", "energy_above_hull_meV_per_atom": 14, "magnetic_order": "ferromagnetic"}, "notes_on_the_results": {"notes": ["At Ru the calculation gives a contact hyperfine field of −16.5 T, counted as positive along the crystal's net spin moment.", "By Löwdin's projections, Ru's d orbitals hold 7.49 electrons, and dxy + dx²−y² − (dxz + dyz)/2 − dz² is −0.08, with z along the axis of Vzz. These counts move charge from anions to cations, so they compare only between sites with like neighbours, and to about 0.03 electron. A positive imbalance makes Vzz more positive, but uneven p orbitals, which aren't counted, often outweigh it."]}, "run_times": {"this_property": ["r²SCAN single point with electric field gradients (5 atoms, 4,608 k-points, spin-polarised): 55 s on 16 vCPUs (AMD EPYC).", "r²SCAN single point with electric field gradients (5 atoms, 2,048 k-points, spin-polarised): 76 s on 4 vCPUs (AMD EPYC).", "r²SCAN single point (5 atoms, 1,152 k-points, spin-polarised): 65 s on 4 vCPUs (AMD EPYC).", "Together these used 24 vCPU-minutes."]}}